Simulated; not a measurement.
{"formula": "C12H8CuN6O7", "space_group": "C2/c", "property": "band gap", "method": {"name": "HSE06, without phonons or spin–orbit coupling", "program": "dft", "known_error": "In our tests on nine magnetic oxides of copper, HSE06's gap was always wider than the measured one, by 1.4 eV on average."}, "notes": ["The least direct gap is taken within one spin.", "HSE06's band edges were sought on its k-mesh, at points where the ground state's bands lie at or near their edges, and where its own levels pointed to a narrower gap. So a place that symmetry doesn't fix is usually taken from those bands, and is only rough.", "Excitations within a partly filled d shell can absorb light far below this gap.", "Coordinates of k are in the reciprocal axes of the conventional cell.", "The remaining notes are on the crystal's structure and ground state.", "r²SCAN+rVV10 can choose the wrong magnetic order, or give one to a crystal that really has none."], "caution": "The crystal's structure or ground state is in some doubt; see the notes after the results.", "values": {"band_gap_eV": 3.83, "gap_type": "indirect, but nearly direct", "valence_top_at": "near k = (0, 0.4, 0)", "conduction_bottom_at": "zone-boundary point k = (1, 0, 0)", "least_direct_gap_eV": 3.86, "least_direct_gap_at": "zone-boundary point k = (1, 0, 0)", "sizes_of_the_largest_moments_within_atomic_spheres_μB": {"Cu": 0.73}}, "structure": {"cell": {"a": 13.742, "b": 9.064, "c": 12.082, "beta": 112.01}, "sites": [["Cu", "4a", 0, 0, 0], ["C", "8f", 0.0273, 0.2372, 0.1795], ["C", "8f", 0.067, 0.2927, 0.0922], ["C", "8f", 0.1008, 0.2369, 0.9234], ["C", "8f", 0.1125, 0.4313, 0.1016], ["C", "8f", 0.1489, 0.3725, 0.928], ["C", "8f", 0.1552, 0.4709, 0.0185], ["O", "4e", 0, 0.3304, 0.25], ["O", "8f", 0.1427, 0.2177, 0.6881], ["O", "8f", 0.1456, 0.074, 0.5434], ["O", "8f", 0.2203, 0.2912, 0.3601], ["N", "8f", 0.0174, 0.0995, 0.2034], ["N", "8f", 0.0614, 0.1977, 0.0046], ["N", "8f", 0.19, 0.1699, 0.6268], ["H", "8f", 0.0939, 0.157, 0.8541], ["H", "8f", 0.1155, 0.5049, 0.1733], ["H", "8f", 0.1827, 0.3981, 0.8626], ["H", "8f", 0.1945, 0.4243, 0.524]], "relaxed_in": "r²SCAN+rVV10", "starting_structure": "a measured one from the Crystallography Open Database"}, "ground_state": {"method": "r²SCAN+rVV10", "program": "dft", "energy_above_hull_meV_per_atom": 479, "band_gap_eV": 1.73, "magnetic_order": "ferromagnetic", "kind_of_order_is_decided_in_this_method": false}, "notes_on_the_results": {"notes": ["Both edges belong to the majority spin.", "The remaining notes are on the crystal's structure and ground state.", "The magnetic order is undecided, since the lowest states are too close to rank with confidence."]}, "run_times": {"this_property": ["HSE06 single point with band energies (68 atoms, 15 k-points, bands at 5 k-points, spin-polarised): 60 s on 32 vCPUs (AMD EPYC)."]}}